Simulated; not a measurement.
{"material": "amorphous Hf₂La₂O₇ on Si", "family": "amorphous insulators on silicon, germanium and other cubic channels", "design": {"channel": "Si", "host": "Hf", "guest": "La", "share": 0.5, "nitrogen": 0}, "what": "one cell of amorphous Hf₂La₂O₇", "formula": "Hf18La18O63", "method": "Quenched from the melt with the learned potential PET-MAD, which also gave the vibrations, and relaxed with its cell in r²SCAN (our DFT code). The gap with vibrations is from one snapshot, so its difference from the gap at rest is noisy. A gap is at Γ. It passes over one filled level for every 20 anions, and up to as many empty ones that are spread over fewer than ten atoms. The optical permittivity is from r²SCAN in VASP.", "check_against_measurements": {"summary": "This method failed its check, against internal photoemission from one group on 12 channels and photoemission from seven groups on silicon. Between channels, a change in the insulator's conduction edge over the channel's valence edge was 0.68 eV off (root mean square), where 0.5 was allowed and predicting no change gives 0.70. A change of insulator was 0.69 eV off for electrons, against 0.64, and 0.87 for holes, against 0.92. Without silica, both were about twice as far off as predicting no change. Against internal photoemission, the conduction edges of insulators other than silica lay 0.5 eV too low on silicon, on average, and 0.5 eV too high on germanium. Barriers for holes were 0.7 eV too high on average, and Al₂O₃'s and HfO₂'s on silicon 0.9 to 2.3 eV too high. Nine of the alloy channels weren't compared, SiGe among them. The channel's gap, which the barrier for electrons subtracts, is unchecked, as are the density, the permittivity and the bonds.", "properties": {}}, "caveats": ["By our own rule, a cell is partly crystallised if its cations' strongest Bragg peak is over half a perfect crystal's. Glassy ones have 0.15 to 0.4 of it, and some lie between.", "The hybrid's gaps of these glasses can miss those of real films by about 2 eV either way. Silica's is 9.9 eV against a measured 8.9 (Afanas'ev and Stesmans, 2000)."], "quench_ps": 14.1, "partly_crystallised": false, "density_g_cm3": 7.307, "optical_permittivity_zz": 3.975, "gap_ev": {"r2scan": 4.189, "hse06": 5.258, "dielectric_dependent_pbe0": 6.018, "dielectric_dependent_pbe0_with_vibrations": 5.548}, "cations": {"Hf": {"anions_around": 5.889, "median_bond_angstrom": 2.082}, "La": {"anions_around": 7.222, "median_bond_angstrom": 2.51}}, "largest_force_left_ev_angstrom": 0.033, "structure_from_learned_potential": {"lattice_angstrom": [[11.493, 0.0, 0.0], [0.0, 11.493, 0.0], [0.0, 0.0, 11.493]], "sites_fractional": [["O", 0.358, 0.4041, 0.807], ["La", 0.4788, 0.6499, 0.1024], ["O", 0.9543, 0.388, 0.5464], ["O", 0.0285, 0.5537, 0.1198], ["La", 0.1732, 0.5021, 0.5703], ["La", 0.354, 0.2335, 0.4909], ["O", 0.562, 0.8207, 0.058], ["La", 0.747, 0.2219, 0.4088], ["O", 0.1137, 0.0644, 0.1671], ["O", 0.4599, 0.6419, 0.4915], ["Hf", 0.6083, 0.2997, 0.6717], ["O", 0.796, 0.6432, 0.7054], ["O", 0.6438, 0.0149, 0.9596], ["O", 0.7537, 0.4149, 0.6768], ["O", 0.1269, 0.3787, 0.3723], ["Hf", 0.9085, 0.688, 0.0795], ["Hf", 0.6444, 0.8388, 0.9011], ["Hf", 0.331, 0.7638, 0.4843], ["O", 0.2926, 0.0557, 0.6681], ["Hf", 0.5059, 0.2037, 0.2396], ["O", 0.796, 0.7906, 0.9777], ["O", 0.5825, 0.9254, 0.5412], ["La", 0.2302, 0.9855, 0.2974], ["Hf", 0.9944, 0.1748, 0.1569], ["O", 0.9022, 0.5988, 0.4044], ["O", 0.1594, 0.1059, 0.4626], ["O", 0.5773, 0.3553, 0.511], ["O", 0.7608, 0.4127, 0.3468], ["O", 0.8606, 0.0917, 0.0889], ["La", 0.7238, 0.2068, 0.0011], ["La", 0.7981, 0.9659, 0.5662], ["O", 0.8767, 0.3145, 0.8916], ["Hf", 0.9757, 0.423, 0.9914], ["O", 0.4433, 0.8902, 0.855], ["O", 0.681, 0.2438, 0.2123], ["O", 0.8357, 0.3746, 0.1045], ["O", 0.6344, 0.8139, 0.2963], ["O", 0.9806, 0.8838, 0.6233], ["O", 0.2464, 0.6202, 0.7421], ["La", 0.9519, 0.4498, 0.2804], ["La", 0.9735, 0.7381, 0.7765], ["Hf", 0.5617, 0.9567, 0.3717], ["Hf", 0.1936, 0.7463, 0.1182], ["O", 0.5868, 0.4673, 0.0355], ["O", 0.11, 0.4311, 0.8696], ["O", 0.339, 0.4392, 0.0309], ["La", 0.6129, 0.7274, 0.6213], ["O", 0.0726, 0.316, 0.0952], ["Hf", 0.5253, 0.495, 0.4191], ["La", 0.2299, 0.2216, 0.78], ["O", 0.0536, 0.7578, 0.0063], ["O", 0.2986, 0.8793, 0.1105], ["O", 0.9504, 0.2314, 0.3142], ["O", 0.004, 0.6198, 0.6167], ["O", 0.9138, 0.1485, 0.5271], ["O", 0.3916, 0.8051, 0.6454], ["O", 0.3562, 0.4324, 0.4389], ["La", 0.712, 0.5231, 0.8611], ["Hf", 0.6795, 0.4333, 0.1911], ["O", 0.1678, 0.8635, 0.7679], ["O", 0.6881, 0.8905, 0.7387], ["O", 0.709, 0.1645, 0.6569], ["Hf", 0.2578, 0.517, 0.8873], ["O", 0.5864, 0.6805, 0.8379], ["O", 0.1246, 0.8092, 0.2617], ["O", 0.2008, 0.6529, 0.4513], ["O", 0.1905, 0.8793, 0.4977], ["Hf", 0.1359, 0.9834, 0.6331], ["La", 0.4349, 0.0068, 0.0248], ["O", 0.7343, 0.02, 0.364], ["O", 0.6843, 0.5825, 0.4904], ["O", 0.1784, 0.2992, 0.5954], ["O", 0.5063, 0.3848, 0.2658], ["O", 0.372, 0.179, 0.9056], ["La", 0.4913, 0.0145, 0.6972], ["O", 0.2981, 0.6231, 0.1918], ["Hf", 0.3113, 0.7793, 0.7997], ["O", 0.5323, 0.0273, 0.2051], ["La", 0.0196, 0.7661, 0.4352], ["O", 0.5935, 0.5823, 0.2753], ["O", 0.333, 0.2107, 0.2744], ["O", 0.3033, 0.6804, 0.9551], ["O", 0.7885, 0.5839, 0.1771], ["O", 0.8949, 0.5743, 0.9314], ["La", 0.9054, 0.2542, 0.7047], ["Hf", 0.0544, 0.242, 0.4653], ["La", 0.2761, 0.4186, 0.2384], ["Hf", 0.8463, 0.5375, 0.569], ["O", 0.8669, 0.7835, 0.2277], ["Hf", 0.7441, 0.6818, 0.3346], ["O", 0.6025, 0.3299, 0.8479], ["O", 0.3984, 0.8793, 0.3744], ["O", 0.5274, 0.1372, 0.4072], ["O", 0.0615, 0.1152, 0.7271], ["O", 0.5145, 0.2175, 0.0636], ["Hf", 0.4538, 0.3324, 0.9474], ["O", 0.4566, 0.2164, 0.6683], ["La", 0.7403, 0.9329, 0.1569], ["O", 0.7952, 0.7876, 0.4774]]}, "structure_after_r2scan": {"lattice_angstrom": [[11.375, -0.157, 0.056], [-0.157, 11.506, 0.061], [0.056, 0.061, 11.672]], "sites_fractional": [["O", 0.3642, 0.4062, 0.8108], ["La", 0.4792, 0.6433, 0.097], ["O", 0.9587, 0.3886, 0.5541], ["O", 0.0315, 0.5584, 0.1151], ["La", 0.1737, 0.5016, 0.5703], ["La", 0.3596, 0.2386, 0.4894], ["O", 0.5616, 0.8185, 0.0537], ["La", 0.7412, 0.2225, 0.4109], ["O", 0.1045, 0.0693, 0.1835], ["O", 0.4612, 0.6422, 0.491], ["Hf", 0.6029, 0.2989, 0.6748], ["O", 0.7942, 0.6403, 0.7015], ["O", 0.6481, 0.0146, 0.957], ["O", 0.7521, 0.4123, 0.6742], ["O", 0.1257, 0.3807, 0.3731], ["Hf", 0.9087, 0.6908, 0.0749], ["Hf", 0.6436, 0.8378, 0.8972], ["Hf", 0.334, 0.765, 0.4857], ["O", 0.293, 0.0498, 0.6713], ["Hf", 0.5041, 0.1999, 0.2387], ["O", 0.7963, 0.7887, 0.9717], ["O", 0.5831, 0.9181, 0.5352], ["La", 0.2301, 0.9859, 0.2998], ["Hf", 0.9905, 0.1809, 0.1653], ["O", 0.9043, 0.5979, 0.404], ["O", 0.1515, 0.1032, 0.469], ["O", 0.5661, 0.356, 0.5167], ["O", 0.7577, 0.4138, 0.3496], ["O", 0.8607, 0.0966, 0.0888], ["La", 0.7233, 0.2107, 0.0051], ["La", 0.7985, 0.9649, 0.5616], ["O", 0.8708, 0.3252, 0.8908], ["Hf", 0.9782, 0.4253, 0.9941], ["O", 0.4442, 0.8914, 0.8516], ["O", 0.68, 0.2452, 0.2134], ["O", 0.841, 0.3723, 0.1091], ["O", 0.6365, 0.8132, 0.2943], ["O", 0.9789, 0.8845, 0.6206], ["O", 0.247, 0.617, 0.7434], ["La", 0.9547, 0.4538, 0.2785], ["La", 0.9747, 0.74, 0.7734], ["Hf", 0.5647, 0.9537, 0.3676], ["Hf", 0.1933, 0.7475, 0.1202], ["O", 0.5942, 0.4614, 0.0369], ["O", 0.1138, 0.4241, 0.8743], ["O", 0.3451, 0.4448, 0.0313], ["La", 0.6116, 0.7224, 0.6224], ["O", 0.0749, 0.3227, 0.1042], ["Hf", 0.5268, 0.4968, 0.4188], ["La", 0.2372, 0.2194, 0.7754], ["O", 0.0552, 0.7662, 0.0095], ["O", 0.2951, 0.8863, 0.1126], ["O", 0.9465, 0.236, 0.3201], ["O", 0.0045, 0.6215, 0.6152], ["O", 0.9068, 0.1529, 0.5306], ["O", 0.3938, 0.8023, 0.646], ["O", 0.3548, 0.4349, 0.4352], ["La", 0.7154, 0.5198, 0.8592], ["Hf", 0.6808, 0.4325, 0.1934], ["O", 0.1634, 0.8578, 0.7631], ["O", 0.6875, 0.8898, 0.7352], ["O", 0.6967, 0.1622, 0.655], ["Hf", 0.2615, 0.5161, 0.8877], ["O", 0.5859, 0.6773, 0.8395], ["O", 0.1247, 0.8061, 0.2629], ["O", 0.2034, 0.6537, 0.4519], ["O", 0.195, 0.8802, 0.4989], ["Hf", 0.1349, 0.9871, 0.628], ["La", 0.4372, 0.0057, 0.0218], ["O", 0.7366, 0.0219, 0.3623], ["O", 0.6848, 0.5822, 0.4897], ["O", 0.1832, 0.2997, 0.5917], ["O", 0.507, 0.3811, 0.2693], ["O", 0.3621, 0.1823, 0.9172], ["La", 0.4959, 0.011, 0.69], ["O", 0.2987, 0.6228, 0.189], ["Hf", 0.3085, 0.7788, 0.7973], ["O", 0.5317, 0.0253, 0.2042], ["La", 0.0227, 0.7648, 0.4399], ["O", 0.5945, 0.5818, 0.2732], ["O", 0.3307, 0.2072, 0.2783], ["O", 0.3021, 0.6823, 0.9532], ["O", 0.794, 0.5815, 0.179], ["O", 0.8993, 0.575, 0.9306], ["La", 0.9014, 0.2526, 0.7084], ["Hf", 0.0526, 0.2434, 0.4683], ["La", 0.2764, 0.4163, 0.2377], ["Hf", 0.8468, 0.5363, 0.5682], ["O", 0.8646, 0.7857, 0.2193], ["Hf", 0.7472, 0.684, 0.3308], ["O", 0.6008, 0.3268, 0.8482], ["O", 0.3983, 0.877, 0.3707], ["O", 0.5273, 0.1337, 0.4052], ["O", 0.0594, 0.1172, 0.7222], ["O", 0.5136, 0.216, 0.0657], ["Hf", 0.4534, 0.3321, 0.9512], ["O", 0.4481, 0.2153, 0.6737], ["La", 0.7405, 0.9316, 0.1504], ["O", 0.8003, 0.7887, 0.4705]]}, "run_times": ["r²SCAN and HSE06 on the channel's crystal in our DFT code (8 atoms): 26 s on 16 vCPUs (Intel Xeon).", "melt, quench and vibrations of the glass with PET-MAD, 6 runs (99 atoms): 818 to 2,254 s each on 4 vCPUs (AMD EPYC, Intel Xeon).", "r²SCAN relaxation of the glass in our DFT code, 6 runs (99 atoms): 129 to 934 s each on 16 vCPUs (AMD EPYC, Intel Xeon).", "levels of the glass in our DFT code, once with HSE06 and twice with dielectric-dependent PBE0, 6 runs (99 atoms): 466 to 1,230 s each on 16 vCPUs (AMD EPYC, Intel Xeon).", "melt and quench of the insulator on the channel with PET-MAD, 10 runs (214 atoms): 467 to 1,202 s each on 16 vCPUs (AMD EPYC, Intel Xeon).", "r²SCAN relaxation of the stack in our DFT code, 10 runs (214 atoms): 199 to 460 s each on 16 vCPUs (AMD EPYC, Intel Xeon)."]}